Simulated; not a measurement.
{"formula": "NiCO3", "space_group": "R-3c", "property": "altermagnetism and spin splitting", "method": {"name": "r²SCAN+U (U = 2.4 eV on Ni)", "program": "dft", "known_error": "Its classing of a given order agreed with a second analysis for all 137 antiferromagnets in our tests, and r²SCAN overstated the largest splitting by 40% in the one metal that we set against photoemission (Yang et al., arXiv:2405.12575)."}, "notes": ["In the calculated order, spins are opposed in all of the Ni–Ni pairs at 3.62 Å and in none at 4.61 Å. The real crystal's pattern can be another.", "A mean splitting is over a k-mesh with points where symmetry allows no splitting, which in our tests made it typically 5% too low, and can hide most of a small one.", "The search can miss an order that alternates from cell to cell, which would be no altermagnet. In our tests on 166 altermagnets that such a search had put below all other sorts of order, a missed one cut that lead by over 25% in a quarter of them, and lay below the altermagnet in two.", "The remaining notes are on the crystal's structure and ground state.", "In our tests on oxides of divalent Mn or Ni, the gap in r²SCAN with a U was mostly too narrow, by up to 1.8 eV.", "r²SCAN+U can choose the wrong magnetic order, or give one to a crystal that really has none."], "caution": "The crystal's structure or ground state is in some doubt; see the notes after the results.", "values": {"is_altermagnet": true, "largest_spin_moment_within_a_sphere_μB": 1.72, "wave_type": "g", "mean_splitting_in_the_top_1_eV_of_filled_states_eV": 0.05, "mean_splitting_in_the_bottom_1_eV_of_empty_states_eV": 0.014, "largest_splitting_in_those_filled_states_eV": 0.46, "is_clearly_below_other_sorts_of_order": true, "best_other_order_less_best_altermagnet_meV_per_magnetic_atom": 1.8}, "measured": ["Measured: ordered moment 1.9 μB (for Ni, at 4.5 K, by neutron diffraction, on a powder)."], "structure": {"cell": {"a": 4.608, "c": 14.694}, "sites": [["Ni", "6b", 0, 0, 0], ["C", "6a", 0, 0, 0.25], ["O", "18e", 0.2787, 0, 0.25]], "relaxed_in": "r²SCAN+U (U = 2.4 eV on Ni)", "starting_structure": "a measured one from the Crystallography Open Database"}, "ground_state": {"method": "r²SCAN+U", "program": "dft", "energy_above_hull_meV_per_atom": 0, "magnetic_order": "antiferromagnetic"}, "notes_on_the_results": {"notes": ["It is an altermagnet, of g-wave type. No translation or inversion takes one spin's atoms to the other's, but a twofold rotation does. So the two spins' bands are split, with a sign that changes across four surfaces through Γ. Of the orders that were searched, the best that isn't an altermagnet lies 1.8 meV per Ni higher. That compares the best order of each sort on the structure and k-points of the search's rougher runs, and so leaves out what each gains by relaxing.", "The splittings leave out spin–orbit coupling, and are between each band and the same band of the other spin at its k-point. The largest splitting found in the top 1 eV of the filled states is 0.46 eV, between −1.35 and −0.89 eV from the valence top, at a point near k = (0.33, 0.13, 1). Bands are paired in order of energy, which understates a splitting where they cross. Here k is in the reciprocal axes of the conventional cell.", "The remaining notes are on the crystal's structure and ground state.", "In rougher runs, whose k-points may differ, another magnetic order has nearly the lowest one's energy, and a gap in r²SCAN+U that is about 0.4 eV narrower."]}}